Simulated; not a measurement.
{"formula": "C12H14I2N2O8", "space_group": "P-1", "property": "spin–orbit splittings at the band edges", "method": {"name": "r²SCAN with spin–orbit coupling", "program": "dft", "known_error": "In our tests on 11 semiconductors with no atom heavier than tellurium, r²SCAN's split-off energies were typically 5% under the measured ones (in Carrier and Wei, arXiv:cond-mat/0403409), while its gaps are usually too narrow, and its spin splittings have had only one test against measurement (Sakano et al., arXiv:1205.3005)."}, "notes": ["The bands, and so the gap, were made self-consistent with spin–orbit coupling, with no atom moved.", "The crystal has an inversion, which with time reversal keeps every level twofold, so no band's spins are split.", "Coordinates of k are in the reciprocal axes of the conventional cell.", "The remaining notes are on the crystal's structure and ground state.", "In a crystal of molecules, the gap in r²SCAN+rVV10 was typically 35 to 45% narrower than by G₀W₀ in our tests."], "structure": {"cell": {"a": 6.217, "b": 6.847, "c": 9.927, "alpha": 100.7, "beta": 94.93, "gamma": 97.18}, "sites": [["C", "2i", 0.0603, 0.257, 0.0519], ["C", "2i", 0.048, 0.6089, 0.5303], ["C", "2i", 0.1323, 0.6765, 0.9105], ["C", "2i", 0.1804, 0.2787, 0.2908], ["C", "2i", 0.1627, 0.6346, 0.7732], ["C", "2i", 0.2178, 0.2353, 0.1541], ["H", "2i", 0.0272, 0.2889, 0.5246], ["H", "2i", 0.0885, 0.2239, 0.9444], ["H", "2i", 0.2234, 0.633, 0.5264], ["H", "2i", 0.26, 0.6569, 0.9861], ["H", "2i", 0.2955, 0.2653, 0.3757], ["H", "2i", 0.3061, 0.58, 0.7349], ["H", "2i", 0.3696, 0.1838, 0.1281], ["O", "2i", 0.1834, 0.7888, 0.2731], ["O", "2i", 0.406, 0.9428, 0.6348], ["O", "2i", 0.4354, 0.2721, 0.8681], ["O", "2i", 0.4495, 0.3587, 0.5964], ["N", "2i", 0.0085, 0.6581, 0.676], ["I", "2i", 0.4722, 0.8061, 0.2951]], "relaxed_in": "r²SCAN+rVV10", "starting_structure": "a measured one from the Crystallography Open Database"}, "values": {"r²SCAN_gap_without_the_coupling_eV": 3.66, "r²SCAN_gap_with_the_coupling_eV": 3.66, "valence_top_at": "zone-boundary point k = (0.5, −0.5, 0)", "conduction_bottom_at": "zone-boundary point k = (0, 0.5, 0)", "valence_spin_splitting_meV": 0, "valence_spin_splitting_coefficient_α_eV_Å": 0, "conduction_spin_splitting_meV": 0, "conduction_spin_splitting_coefficient_α_eV_Å": 0}, "ground_state": {"method": "r²SCAN+rVV10", "program": "dft", "energy_above_hull_meV_per_atom": 579, "magnetic_order": "none"}, "notes_on_the_results": {"notes": ["Without the coupling, neither edge is a threefold level that lies clear of the other bands, so no split-off energy is given.", "The remaining notes are on the crystal's structure and ground state.", "Its volume ends 7% smaller than in the measured structure from which it began. The calculation leaves out thermal and zero-point expansion."]}, "run_times": {"this_property": ["r²SCAN single point, 2 runs (38 atoms): 7 s (24 k-points) and 38 s (96 k-points) on 16 vCPUs (Intel Xeon).", "r²SCAN single point with band energies, 3 runs (38 atoms, 24 k-points): from 5 s (bands at 15 k-points) to 34 s (bands at 113 k-points) on 16 vCPUs, summing to 50 s.", "r²SCAN+SOC single point with band energies (38 atoms, 24 k-points, with a search for the band edges over many further k-points): 15 s on 16 vCPUs (AMD EPYC).", "Together these used 29 vCPU-minutes."]}}